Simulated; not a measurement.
{"formula": "Ba(NH3)2(BH4)2", "space_group": "Pnc2", "property": "refractive index and optical absorption", "method": {"name": "r²SCAN+rVV10 by independent particles, moved to HSE06's gap, without excitons, local fields, phonons or spin–orbit coupling", "program": "dft", "known_error": "In our tests on 54 crystals with direct gaps over 1.2 eV, it missed the refractive index measured below the gap by 3% on average, while Abbe numbers were about a quarter too high, and absorption near the edge was often only half the measured."}, "notes": ["Local fields would lower the index and the absorption most for light polarised perpendicular to its layers. In our tests on four layered semiconductors, that index less the one within the layers was 0.2 to 0.6 too high, so a large birefringence may be half the real one, and a small one many times too small or of the wrong sign.", "The onsets share the error of HSE06's gap. In our tests on 19 crystals other than halides to which it gave over 6 eV, HSE06 missed the measured gap, mostly an edge of absorption, by 0.65 eV on average, and was usually too narrow.", "The remaining notes are on the crystal's structure and ground state.", "The gap in r²SCAN+rVV10 is typically 20 to 30% too narrow, by our tests."], "structure": {"cell": {"a": 6.652, "b": 6.598, "c": 8.256}, "sites": [["Ba", "2a", 0, 0, 0.0142], ["B", "4c", 0.2265, 0.2538, 0.2597], ["N", "4c", 0.3136, 0.6999, 0.0123], ["H", "4c", 0.1187, 0.1458, 0.6699], ["H", "4c", 0.1164, 0.1536, 0.3486], ["H", "4c", 0.2667, 0.5661, 0.964], ["H", "4c", 0.333, 0.1393, 0.1818], ["H", "4c", 0.3293, 0.1305, 0.8404], ["H", "4c", 0.3646, 0.6649, 0.125], ["H", "4c", 0.4387, 0.7596, 0.449]], "relaxed_in": "r²SCAN+rVV10", "starting_structure": "a measured one from the Crystallography Open Database"}, "values": {"refractive_index_at_long_wavelengths": 1.57, "electronic_permittivity": 2.48, "refractive_index_at_589_nm": 1.59, "birefringence_at_long_wavelengths": 0.003, "birefringence_at_589_nm": 0.003, "abbe_number": 53, "onset_of_direct_absorption_at_1_per_μm_eV": 7.01, "onset_above_band_gap_eV": 0.05, "onset_of_direct_absorption_at_10_per_μm_eV": 7.85, "direct_absorption_at_589_nm_per_μm": 0, "efficiency_of_an_ideal_solar_cell_0.5_μm_thick_by_direct_absorption_percent": 0.0}, "ground_state": {"method": "r²SCAN+rVV10", "program": "dft", "energy_above_hull_meV_per_atom": 2, "magnetic_order": "none"}, "notes_on_the_results": {"notes": ["Every transition is moved up by 1.11 eV, which makes the least direct gap 6.96 eV, as in HSE06. That is also its band gap.", "The transition across r²SCAN+rVV10's least direct gap, at Γ, is allowed: its Kane energy 2|p|²/m is 1.79 eV, as a mean over polarisations (3.0 along a, 2.4 along b and 0.00 along c). That is summed over the 2 transitions within about 0.03 eV of the lowest.", "Some polarisation reaches 1 per μm at 6.98 eV, and at 7.65 eV all of them do, a spread of 0.67 eV. By axis, it is first reached at 6.98 eV along a, 6.98 eV along b and 7.65 eV along c.", "Up to 14 eV, the mean ε₂, smoothed, has peaks of 4.1 at 9.0 eV, 3.7 at 10.4 eV and 2.5 at 12.9 eV.", "The remaining notes are on the crystal's structure and ground state.", "Its volume ends 9% smaller than in the measured structure from which it began. The calculation leaves out thermal and zero-point expansion."]}, "run_times": {"this_property": ["HSE06 single point with band energies (38 atoms, 3×3×3 k-mesh, bands at 7 k-points): 26 s on 16 vCPUs (AMD EPYC).", "r²SCAN+rVV10 single point with independent-particle optics, 2 runs (38 atoms, 54 k-points): 15 s (1 k-point for the optics, 76 empty bands) and 1.9 min (105 empty bands) on 16 vCPUs (AMD EPYC).", "Together these used 41 vCPU-minutes."]}}